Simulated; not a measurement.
{"material": "amorphous Sn₈Se₉₂", "nominal_atomic_percent": {"Se": 92.0, "Sn": 8.0}, "how_its_cells_were_made": "A learned potential (a NEP) cooled 6 melts of about 100 atoms (starting temperature 1200 K) at 0.7 K/ps, under 0.3 GPa, and another, PET-MAD, annealed them. VASP, in r²SCAN+rVV10 without spin, then relaxed each glass's atoms and volume at 0 K. The melts were cooled under a load, which was chosen to bring six trial glasses near their measured densities. So fast a quench leaves more disorder than a real glass has, and the composition may really crystallise or unmix.", "cell": "Number 5 of 6. One cell's values scatter about the glass's.", "atoms_in_the_cell": {"Se": 92, "Sn": 8}, "structure": {"method": "A learned potential's quench, last relaxed in r²SCAN+rVV10 by our DFT code.", "cubic_cell_side_angstrom": 14.648, "positions_angstrom": {"Se": [[0.48, 14.57, 7.7], [6.72, 13.9, 7.48], [3.92, 7.43, 11.22], [5.88, 11.6, 0.69], [6.46, 2.82, 8.22], [5.93, 2.41, 14.45], [5.76, 13.97, 0.44], [14.02, 0.15, 10.58], [3.89, 7.69, 6.64], [11.57, 0.66, 8.07], [13.52, 9.26, 13.3], [3.59, 13.92, 4.48], [14.09, 5.67, 13.67], [5.52, 11.09, 2.93], [5.6, 8.78, 5.47], [4.57, 5.41, 3.84], [12.5, 9.71, 0.69], [12.24, 9.13, 5.13], [1.88, 5.65, 1.72], [9.71, 4.68, 11.64], [12.87, 11.26, 5.75], [9.17, 7.04, 6.43], [12.67, 2.76, 1.03], [4.0, 3.79, 0.47], [10.01, 10.71, 10.6], [10.24, 8.39, 11.04], [13.65, 9.91, 8.7], [2.68, 11.28, 12.38], [8.89, 8.66, 0.19], [11.25, 12.63, 4.55], [2.05, 8.18, 5.19], [5.85, 2.46, 12.09], [4.61, 8.17, 0.37], [10.62, 5.96, 4.88], [2.93, 0.56, 11.94], [7.55, 13.67, 4.15], [7.56, 5.14, 1.37], [1.86, 5.66, 8.51], [8.47, 13.59, 10.78], [2.54, 10.37, 8.41], [6.86, 8.11, 8.58], [8.7, 13.19, 6.16], [7.97, 2.82, 4.22], [1.23, 14.04, 4.37], [4.28, 3.32, 2.77], [3.11, 10.75, 2.78], [7.89, 6.81, 3.02], [6.73, 10.35, 12.11], [13.49, 11.48, 12.35], [8.8, 0.97, 9.69], [3.79, 0.85, 7.8], [8.77, 0.83, 3.25], [9.42, 1.21, 13.7], [13.29, 0.41, 6.38], [9.4, 2.53, 6.15], [8.57, 3.87, 7.85], [14.08, 6.34, 6.18], [0.68, 14.01, 2.08], [2.66, 4.37, 12.16], [6.91, 6.09, 12.11], [14.19, 10.28, 2.25], [0.65, 5.47, 11.65], [14.0, 8.42, 3.64], [5.0, 4.31, 7.12], [1.43, 2.28, 12.34], [0.34, 4.43, 3.06], [0.63, 11.48, 9.25], [1.99, 12.11, 14.49], [6.7, 5.76, 4.82], [0.65, 7.15, 0.39], [11.75, 13.38, 0.33], [6.72, 12.56, 9.35], [10.51, 7.11, 14.17], [12.19, 13.65, 9.57], [4.11, 1.32, 5.5], [11.37, 12.18, 12.92], [13.64, 0.3, 12.93], [9.81, 12.75, 1.43], [2.25, 10.52, 4.91], [1.82, 1.25, 1.23], [14.26, 8.27, 10.28], [1.77, 1.87, 8.33], [0.99, 4.81, 5.26], [5.57, 10.99, 6.31], [10.9, 4.05, 1.86], [12.15, 4.97, 6.36], [10.37, 11.08, 3.0], [3.8, 4.58, 9.23], [10.23, 10.87, 8.29], [11.83, 3.62, 11.31], [11.55, 6.28, 1.47], [8.94, 9.16, 5.34]], "Sn": [[11.8, 2.06, 13.35], [2.11, 8.08, 9.55], [6.87, 7.07, 14.5], [7.68, 8.26, 10.96], [3.28, 14.36, 14.39], [7.82, 10.3, 7.47], [8.39, 2.5, 11.76], [4.41, 9.41, 12.76]]}}, "density": {"method": "The volume that VASP's r²SCAN+rVV10 gave after the learned potential's quench.", "known_error": "It was about 4% under the measured density in 32 chalcogenide glasses and films.", "g_per_cm3": 4.34}, "thermal_conductivity": {"method": "Calculated by the harmonic theory of Allen and Feldman, in r²SCAN+rVV10 without spin, by our plane-wave PAW DFT code. That relaxed the cell's atoms again at its volume, to 0.003 eV/Å, and found its force constants by perturbation theory, at 300 eV and Γ. They were interpolated to 4×4×4 wavevectors, with the long-ranged forces of the Born charges. A mode's diffusivity sums its couplings to the others by the heat flux, and we gave that sum's delta function a Gaussian's standard deviation of 0.33 meV, which is four spacings of the lower half of the modes. The modes have Bose–Einstein statistics, and the structure is frozen at every temperature. Anharmonicity, the long free paths of sound waves, any electrons' heat and a film's interfaces are left out.", "known_error": "It usually reads low, and it failed its check on changes. For about 35 chalcogenide glasses and films at room temperature, it gave a median of about 0.75 of the measured value, and 0.6 to 1.15 for eight in ten. Most bulk selenides read about 0.7, as did Ge₂Sb₂Te₅, the best-measured film, while one laboratory's films and two Te-rich glasses mostly read high. It followed the changes among bulk Ge–Ga–Se glasses, but among like tellurides it did worse than assuming none. Other temperatures are unchecked, and many such glasses soften or crystallise below 600 K.", "at_300_k_w_per_m_k": 0.131, "along_x_y_and_z_at_300_k_w_per_m_k": [0.128, 0.127, 0.14], "by_temperature_w_per_m_k": {"100 K": 0.121, "150 K": 0.127, "200 K": 0.129, "250 K": 0.131, "300 K": 0.131, "400 K": 0.132, "500 K": 0.132, "600 K": 0.133}, "notes_on_the_results": {"cautions": ["It had an imaginary mode of 1.9 cm⁻¹ at Γ, and was pushed along that and relaxed again."]}}, "dielectric_response": {"method": "Perturbation theory in r²SCAN+rVV10 by our DFT code, on one shifted k-point, with the ions' part from the harmonic modes at Γ. One soft mode can dominate that part in a cell.", "known_error": "These weren't checked against measurements, and defect levels in a quenched cell's gap can inflate them. In 99 chalcogenide cells the electronic constant was a median 6% above that of a method in VASP, and the static one 9%. In this cell, the program warned that the k-points may be too few for this response.", "electronic_dielectric_constant": 7.65, "static_dielectric_constant": 10.4, "mean_born_charges_e": {"Se": -0.25, "Sn": 2.89}}, "run_times": ["r²SCAN+rVV10 relaxation, perturbation theory with a field and Allen–Feldman sums in our DFT code (100 atoms): 2,312 s on 16 vCPUs (AMD EPYC)."]}